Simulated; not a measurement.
{"formula": "TiTaN", "space_group": "Pnma", "property": "orbital make-up of the electronic states", "method": {"name": "r²SCAN, with Löwdin's projections of the states", "program": "our DFT code", "known_error": "In our tests on 61 crystals, our DFT code and VASP agreed within 0.05 eV on a centre and 1 point on a share nine times in ten, but another choice of orbitals often changes a share by 10 to 60% of itself, and typically moves a centre by 0.1 eV, or by 0.3 for an early metal's d and 0.7 for a metal's p."}, "notes": ["Our DFT code projects the states on free atoms' orbitals, made orthogonal by Löwdin's method, and our own script averages over energy, so counts and shares are approximate.", "A shell's centre is the mean energy of the middle 80% of its filled states, over all its element's atoms, and its marks are the means around their 10% and 90% points. Its count includes its share of the bonds, so a formally empty shell has one too.", "What a shell has below the lowest energy that is counted, as in the 2s bands of N, O and F, is left out, so its count can be short.", "Energies are from the Fermi level, and states are counted down to −12 eV. A shell may have gaps between its marks, so its centre is a mean and needn't be a level. Weight in a distant band can pull a mark far out, and the centre too.", "Densities of states are of both spins, and are converged to about 5%, except beside narrow peaks and in dips. Those at the Fermi level are averaged over about 0.1 eV, so beside a steep edge they take in its tail.", "The rest of the states lies in shells that aren't named, such as most elements' outer s, or in no orbital, as between the atoms. Most metals' empty p shells aren't projected on, so their neighbours' counts and shares take in part of that weight.", "These states are calculated without spin–orbit coupling, which would split Ta 5d."], "structure": {"cell": {"a": 11.651, "b": 4.411, "c": 2.98}, "sites": [["Ti", "4c", 0.1885, 0.25, 0.1232], ["Ta", "4c", 0.4399, 0.25, 0.1385], ["N", "4c", 0.309, 0.25, 0.6349]], "relaxed_in": "r²SCAN", "starting_structure": "a calculated one from the Alexandria database"}, "values": {"filled_shells": {"Ti 3d": {"electrons_per_atom": 2.6, "centre_eV": -2.84, "lower_mark_eV": -6.4, "upper_mark_eV": -0.5}, "Ta 5d": {"electrons_per_atom": 3.8, "centre_eV": -2.34, "lower_mark_eV": -6.0, "upper_mark_eV": -0.6}, "N 2p": {"electrons_per_atom": 4.1, "centre_eV": -5.84, "lower_mark_eV": -7.1, "upper_mark_eV": -3.8}}, "states_at_the_fermi_level_per_eV_per_atom": 0.28, "mean_states_per_eV_per_atom_in_ranges_from_the_fermi_level": {"−1.5 to 0 eV": 0.57, "−0.3 to 0 eV": 0.28, "0 to 0.3 eV": 0.3, "0 to 1.5 eV": 0.55}, "shares_at_the_fermi_level_percent": {"Ti 3d": 48, "Ta 5d": 42, "N 2p": 7, "the rest": 3}, "states_at_the_fermi_level_per_eV_per_atom_of_its_element": {"Ti 3d": 0.4, "Ta 5d": 0.35, "N 2p": 0.054}}, "ground_state": {"method": "r²SCAN", "program": "our DFT code", "energy_above_hull_meV_per_atom": 55, "magnetic_order": "none"}, "notes_on_the_results": {"notes": ["Within 1.5 eV of the Fermi level the density of states, per eV and atom and averaged over about 0.1 eV, is highest (0.83) at −0.95 eV. It stays above half of that from −2.88 to −0.33 eV, which reaches beyond those 1.5 eV. Within 1.5 eV of the Fermi level it is lowest (0.26) at −0.10 eV."]}, "run_times": {"this_property": ["Our DFT code, r²SCAN single point with density of states (12 atoms, 288 k-points, 1,980-point k-mesh for the density of states): 33 s on 16 vCPUs (AMD EPYC)."]}}